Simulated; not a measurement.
{"property": "XPS core-level shifts at a defect", "host": "α-Al₂O₃", "formula": "Al2O3", "space_group": "R-3c", "defect": "La on a site of Al next to a vacancy of Al", "symbol": "La_Al–v_Al(-3)", "charge": -3, "series": ["Core-level shifts of the host's atoms around a guest on a site of Al next to a vacancy of Al in α-Al₂O₃"], "method": "Every value is calculated by DFT, and not measured, in the plane-wave PAW program VASP 6.6.1. The cell has 190 sites, on a lattice from r²SCAN in our DFT code, with one mean-value k-point, a cutoff of 410 eV and the PAW files Al_GW, La and O. The start is the lowest state of this charge in an earlier search of many sites, shapes and spins, in r²SCAN and HSE06. Its relaxation is in the meta-GGA r²SCAN, as a closed shell. That state's bonds, charges and core levels are used to choose at most three atoms, within 5.5 Å of the defect. On that structure, r²SCAN, the screened hybrid HSE06 and the GGA PBEsol give each one's binding energy as the difference of two total energies (ΔSCF), without and with a whole core hole. Its electron leaves the cell, the valence electrons relax, and the atoms and the other core electrons are held. The hole has no spin, and there is no spin–orbit coupling. Such an energy holds a constant of the PAW file, so only its shift is given, from a reference in the same supercell. Our own code aligns each cell with the perfect one by its far atoms' core levels, and takes out the potential of a charged defect's images, as Kumagai and Oba's point charges (Phys. Rev. B 89, 195205) in the crystal's calculated static permittivity. Bader charges are from critic2, with the smooth valence density summed in the whole density's basins, so they can differ from all-electron ones. The warm-ups start from neutral atoms' density, which in a charged cell draws a harmless warning from VASP's mixer (BRMIX).", "definitions": "A positive shift is to a higher binding energy. It's that between two peaks of one sample, with one Fermi level, in the limit of few defects. A defect that moves the Fermi level also moves all the peaks together, which isn't counted. A charged defect's own potential is counted, with no screening by free carriers or by a nearby defect of the other sign. The initial-state part is from the Kohn–Sham core level in the ground state, and the screening part is the rest, which is negative where the electrons screen the hole better than at the reference. The final state is the one that an SCF with a closed shell reached, and there are no satellites, widths or intensities. Few atoms lie beside a dilute defect, so a shift doesn't show that its peak could be seen. A small v is a vacancy.", "lab_check": "This method missed its lab check, whose mark was a mean miss of 25%. On 36 shifts of a host's atom with one or two known bonds changed, r²SCAN's mean miss was 0.63 eV, or 56% of the measured shifts' mean size (59% in HSE06 and 52% in PBEsol). Of the 34 that were measured at 0.3 eV or more, it gave 33 the right sign and 1 almost no shift, but it gave the smaller shift of Si–H in silicon the wrong sign. All are lines of O, C, Si, Ge or As, so no metal's line was checked, and none was measured at a lone defect in a bulk crystal. They are of the same bond at a surface, at an interface or in a film, where its strain, screening and charge differ. Our shift was too large in 13 of the 14 where our defect was charged (mostly O–H), and too small in 15 of the 22 where it was neutral. On 6 shifts between two forms of a guest, mostly in heavily doped or implanted samples, r²SCAN's mean miss was 2.55 eV (89%), with every sign right. Most of that miss is from two shifts in SiO₂ between forms of opposite charge, which it made about 2.5 times too large.", "known_error": "In our tests in r²SCAN, a cell about twice as large moved 35 shifts at 16 charged defects by a mean 0.02 eV (1.5% of their mean size) and at most 0.08, and 12 shifts at 6 neutral ones by a mean 0.04 eV (6%) and at most 0.15, at a deep defect in silicon. A cutoff of 600 eV with harder PAW files for the light elements moved 20 shifts by a mean 0.01 eV (0.7%). Like atoms' core levels in the perfect cells differ by up to 0.04 eV, and mostly by under 0.01, so a shift of under 0.1 eV means little. Searching 61 defects again, with three times the random moves, found a lower state at 7 of their 183 stable charges (4%).", "notes": ["La's own line isn't given, as charge that falls into its 4f shell splits that line.", "In our tests on a few gas molecules, the frozen core of this PAW file for Al put two Al 2p shifts a mean 0.15 eV (12%) off all-electron ΔSCF's in PySCF."], "lines": [{"line": "O 1s", "atom": "O9", "which": "the O whose bonds the defect changes most, or one of several such, which is on or near a site of its own, 2.0 Å from the nearest part of the defect", "neighbours_in_r²SCAN": "2 Al at 1.72 to 1.80 Å and 1 La at 2.06 Å", "Bader_charge_in_r²SCAN_e": -1.52, "against": "the line of O in the perfect crystal", "shift_eV": {"r²SCAN": -2.61, "HSE06": -2.59, "PBEsol": -2.51}, "agreement_between_methods": "The three methods agree on the sign. They span 0.10 eV, or 4% of their mean size.", "parts_in_r²SCAN_eV": {"initial_state": -2.5, "screening": -0.11}, "alignment_and_images_included_in_r²SCAN_eV": -0.89, "reference_sites_in_r²SCAN": [{"neighbours": "4 Al at 1.86 to 1.97 Å", "Bader_charge_e": -1.67}]}, {"line": "Al 2p", "atom": "Al17", "which": "of the Al at and around the defect, the one with the largest initial-state shift, which is on or near a site of its own, 2.4 Å from the nearest part of the defect", "neighbours_in_r²SCAN": "6 O at 1.84 to 1.98 Å", "Bader_charge_in_r²SCAN_e": 2.51, "against": "the line of Al in the perfect crystal", "shift_eV": {"r²SCAN": -1.55, "HSE06": -1.55, "PBEsol": -1.5}, "agreement_between_methods": "The three methods agree on the sign. They span 0.05 eV, or 3% of their mean size.", "parts_in_r²SCAN_eV": {"initial_state": -1.58, "screening": 0.03}, "alignment_and_images_included_in_r²SCAN_eV": -0.78, "reference_sites_in_r²SCAN": [{"neighbours": "6 O at 1.86 to 1.97 Å", "Bader_charge_e": 2.51}]}], "structure_in_r²SCAN": {"shape": "One Al lies between the sites, with 6 O at 1.84 to 1.96 Å. One La lies 0.47 Å from a 6-fold site of Al, with 9 O at 2.06 to 3.09 Å. A 6-fold site of Al is empty, 2.03 Å from the Al and 2.57 Å from the La. A 6-fold site of Al is empty, 1.82 Å from the Al and 5.28 Å from the La. The two empty sites are 3.85 Å apart. Those two atoms are 3.76 Å apart.", "largest_force_eV_per_Å": 0.04, "nearest_and_most_shifted_atoms": {"columns": "atom, x, y and z (Å from the defect's middle), Bader charge (e), and initial-state shift (eV; Al 2p and O 1s) from its own site in the perfect crystal, or for one of the defect's own atoms from its reference", "rows": ["Al1 -0.533 -0.297 -0.768 +2.51 -1.16", "La2 1.587 0.903 2.096 +2.08 –", "O3 0.323 1.064 0.136 -1.61 -1.55", "O4 -1.449 -1.682 -1.652 -1.67 -1.11", "O5 1.137 -0.427 -1.677 -1.67 -1.28", "O6 -1.301 1.200 -1.708 -1.67 -1.30", "O7 -2.167 -0.182 0.282 -1.67 -1.16", "O8 0.204 -1.787 0.281 -1.67 -1.21", "O9 0.727 -0.869 2.708 -1.52 -2.50", "O10 -1.209 1.029 2.681 -1.64 -1.72", "O11 0.245 -1.641 -4.027 -1.65 -2.13", "O12 -2.071 -0.290 -4.029 -1.64 -2.12", "O13 0.253 1.030 -4.048 -1.64 -2.13", "O14 0.933 2.928 2.626 -1.60 -1.34", "O15 -1.462 -1.675 2.714 -1.64 -2.39", "O16 3.800 0.944 2.604 -1.61 -1.30", "Al17 -0.531 -0.308 -5.035 +2.51 -1.58"]}, "primitive_cell_Å": ["-4.7596 0.0000 0.0000", "2.3798 -4.1219 0.0000", "-2.3798 1.3740 4.3321"], "supercell_matrix": [[-2, -3, -1], [0, 2, -1], [3, 0, -1]], "nearest_image_Å": 12.7}, "run_times": ["r²SCAN relaxation in VASP, with core levels and a triplet's single point (189 atoms): 860 s on 16 vCPUs (AMD EPYC).", "r²SCAN relaxation of the perfect cell in VASP, with core levels and Bader charges (190 atoms): 284 s on 16 vCPUs (AMD EPYC).", "r²SCAN single point in VASP, and its Bader charges in critic2, 2 runs (189 to 190 atoms): 226 to 238 s each on 16 vCPUs (AMD EPYC, Intel Xeon).", "r²SCAN single points without a core hole and with each, in VASP, from a semilocal warm-up, 3 runs (189 to 190 atoms): 305 to 628 s each on 16 vCPUs (AMD EPYC).", "HSE06 single point without a core hole, in VASP, from a semilocal warm-up, 2 runs (189 to 190 atoms): 979 to 1,141 s each on 16 vCPUs (AMD EPYC, Intel Xeon).", "HSE06 single point with a core hole, in VASP, from a semilocal warm-up, 4 runs (189 to 190 atoms): 1,090 to 1,824 s each on 16 vCPUs (AMD EPYC, Intel Xeon).", "PBEsol single points without a core hole and with each, in VASP, from a semilocal warm-up, 3 runs (189 to 190 atoms): 177 to 250 s each on 16 vCPUs (AMD EPYC).", "PBEsol single point without a core hole, in VASP, from a semilocal warm-up (190 atoms): 63 s on 16 vCPUs (Intel Xeon)."]}